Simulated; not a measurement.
{"formula": "BaGeOF4", "space_group": "Pbcm", "property": "Seebeck coefficient against doping and temperature", "of": {"carriers": "electrons"}, "method": {"name": "Boltzmann equation at a constant relaxation time, on HSE06's bands with spin–orbit coupling, as our own script fitted them to its levels and r²SCAN's", "program": "The DFT code and BoltzTraP2 26.3.1", "known_error": "In our only tests with gaps over 1 eV in r²SCAN, on three oxides and TiCoSb, whose gaps reach 2.2 eV, it fell short of all 14 measured coefficients, typically by a third. Our checks add no k-points between the lines that a note describes, so a value can occasionally be off by several times what they show, above all where many bands cross near an edge, as in a supercell."}, "notes": ["Each mass is that of one parabolic band with as many electrons and the same conductivity or Seebeck coefficient.", "The values without an axis are for grains of all orientations side by side.", "While one sign of carrier conducts, the coefficient depends on how the relaxation time changes with energy, and not on its length. The second set of values has scattering in proportion to the density of states, which in doped crystals missed measurements by more, nearly always falling short, and sometimes had the wrong sign.", "The highest power factor is sought among the dopings of 10¹⁷ to 10²¹ per cm³ that give the coefficient the carriers' own sign, and leave the Fermi level within 0.5 eV of the gap.", "Doping only moves the Fermi level in the static crystal's bands, which is crude at 10²¹ per cm³. Phonon drag and polarons are left out, and whether the crystal can be so doped or so heated isn't calculated.", "The remaining notes are on the crystal's structure and ground state.", "The gap of a halide in r²SCAN is typically 25 to 35% too narrow, by our tests."], "caution": "Some of these results are doubtful; see the notes after them.", "values": {"net_doping_per_cm3": [1e+18, 1e+19, 1e+20, 1e+21], "seebeck_coefficient_microvolt_per_K": {"300 K": [-416, -224, -75, null], "600 K": [-507, -311, -135, null], "900 K": [-562, -365, -179, null]}, "seebeck_coefficient_with_scattering_by_density_of_states_microvolt_per_K": {"300 K": [-370, -182, -48, null], "600 K": [-458, -263, -94, null], "900 K": [-509, -312, -131, null]}, "seebeck_coefficient_by_axis_microvolt_per_K": {"a": {"300 K": [-414, -223, -73, null], "600 K": [-504, -308, -131, null], "900 K": [-556, -359, -172, null]}, "b": {"300 K": [-415, -224, -75, null], "600 K": [-507, -311, -136, null], "900 K": [-561, -364, -178, null]}, "c": {"300 K": [-417, -225, -76, null], "600 K": [-509, -313, -137, null], "900 K": [-566, -369, -184, null]}}, "conductivity_over_relaxation_time_1e18_per_ohm_m_s": {"300 K": [0.051, 0.51, 4.9, null], "600 K": [0.05, 0.49, 4.8, null], "900 K": [0.048, 0.48, 4.6, null]}, "conductivity_over_relaxation_time_by_axis_1e18_per_ohm_m_s": {"a": {"300 K": [0.04, 0.4, 3.7, null], "600 K": [0.038, 0.38, 3.6, null], "900 K": [0.036, 0.36, 3.4, null]}, "b": {"300 K": [0.048, 0.47, 4.5, null], "600 K": [0.046, 0.46, 4.4, null], "900 K": [0.044, 0.44, 4.3, null]}, "c": {"300 K": [0.067, 0.67, 6.5, null], "600 K": [0.065, 0.65, 6.4, null], "900 K": [0.064, 0.63, 6.2, null]}}, "fermi_level_above_the_conduction_band_bottom_eV": {"300 K": [-0.06, 0.01, 0.14, null], "600 K": [-0.17, -0.05, 0.12, null], "900 K": [-0.31, -0.13, 0.09, null]}, "conductivity_mass_in_electron_masses": {"300 K": [0.55, 0.55, 0.58, null], "600 K": [0.57, 0.57, 0.59, null], "900 K": [0.59, 0.59, 0.61, null]}, "seebeck_mass_in_electron_masses": {"300 K": [0.55, 0.55, 0.56, null], "600 K": [0.56, 0.56, 0.57, null], "900 K": [0.57, 0.57, 0.57, null]}, "highest_power_factor_over_relaxation_time_1e10_W_per_m_K2_s": {"300 K": 3.1, "600 K": 8.7, "900 K": 16}, "doping_at_that_power_factor_per_cm3": {"300 K": 4e+19, "600 K": 1e+20, "900 K": 2e+20}, "seebeck_coefficient_at_that_power_factor_microvolt_per_K": {"300 K": -130, "600 K": -133, "900 K": -137}, "gap_of_these_bands_eV": 6.28}, "structure": {"cell": {"a": 5.304, "b": 13.34, "c": 5.34}, "sites": [["Ba", "4d", 0.2362, 0.1008, 0.25], ["Ge", "4d", 0.1994, 0.8234, 0.25], ["O", "4c", 0.941, 0.25, 0], ["F", "4d", 0.0809, 0.4093, 0.25], ["F", "4d", 0.4902, 0.2689, 0.25], ["F", "8e", 0.321, 0.5837, 0.517]], "relaxed_in": "r²SCAN", "starting_structure": "a guess, made by putting other elements into another crystal's structure, and relaxing or resizing it with learned potentials"}, "ground_state": {"method": "r²SCAN", "program": "dft", "energy_above_hull_meV_per_atom": 0, "magnetic_order": "none"}, "notes_on_the_results": {"notes": ["The bands are r²SCAN's, corrected by a fit to HSE06's own levels at 36 k-points. Near the edges the fit misses a point that is left out of it by about 1 meV, on average.", "The bands have a gap of 6.28 eV, against a gap of 5.06 eV in r²SCAN with spin–orbit coupling.", "The sums count the calculated bands' states within 1.2 eV of the band edges, with BoltzTraP2's limit on the Fermi function's argument (fd._FD_XMAX) set to 60. For the second set, our script finds the mean squared velocity at each energy in bins of 0.005 meV, on up to eight randomly shifted k-meshes.", "BoltzTraP2 interpolated the bands from 651 k-points that symmetry leaves distinct, and misses further points near the edges by about 1 meV. The crystal's lattice planes lie up to 13.3 Å apart, so each k-point near a band edge was put on a line of 16 across the zone, at right angles to those planes. As a check, the sums were repeated with lines of half as many, and with a Fourier series that is smoother from one line to the next, each time with other random shifts. That changes the given tables of Seebeck coefficients and conductivities by 2% or less, with a coefficient's size taken as at least 86 μV/K and at most 500.", "A null Seebeck coefficient at one doping is where the Fermi level would lie over 0.5 eV beyond the gap, which wasn't calculated."]}, "run_times": {"this_property": ["r²SCAN+SOC single point with band energies, 8 runs (28 atoms, 36 k-points): from 35 s (bands at 27 k-points) to 2.1 min (bands at 56 k-points) on 16 vCPUs (Intel Xeon), summing to 8.6 min.", "Gaussian-process model of a hybrid's correction to the bands, 3 runs: 2 s each on 4 vCPUs (Intel Xeon), summing to 6 s.", "HSE06+SOC single point with band energies, 5 runs (28 atoms, 12 k-points, bands at 6 k-points, light settings): 80 s to 2.3 min each on 32 vCPUs (Intel Xeon), summing to 8.9 min.", "r²SCAN+SOC single point with band energies, 6 runs (28 atoms, 36 k-points): from 63 s (bands at 68 k-points) to 3.9 min (bands at 67 k-points) on 16 vCPUs (Intel Xeon), summing to 16 min.", "BoltzTraP2, band interpolation and Boltzmann transport, 3 runs (28 atoms, 10 bands): from 16 s (342 irreducible k-points) to 20 s (651 irreducible k-points) on 4 vCPUs (AMD EPYC), summing to 53 s.", "Together these used 11 vCPU-hours."]}}